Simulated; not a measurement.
{"formula": "Tl2Cu3NpF12", "space_group": "R-3m", "property": "Bader charges", "method": {"name": "r²SCAN+U+rVV10 (U = 3 eV on Cu), with Bader's analysis of the density", "program": "our DFT code", "known_error": "In our tests on over 100 crystals, our DFT code's and VASP's mean charges of an element differed by 0.01 e in the median, and by about 0.3 e at most, in perchlorates, where our DFT code's match a calculation with all the electrons."}, "notes": ["A Bader charge is not an oxidation state: in a salt it's usually smaller, and in an alloy it also counts how the atoms share the space.", "Our own script averages the atoms' charges, and gives any maximum of the density on a bond between two like atoms of a non-metal or metalloid to those atoms.", "The values leave out spin–orbit coupling.", "The remaining notes are on the crystal's structure and ground state.", "A partly filled 5f shell has several states in r²SCAN, and a calculation can end in one that is up to 0.1 eV per atom above the lowest, with another gap and another ranking of the magnetic orders.", "The ground state's moments on neptunium are the spins alone, without the orbital moments that spin–orbit coupling brings. The real moments on neptunium, and their order, may be quite different, or they may vanish.", "r²SCAN puts the filled 5f levels of neptunium too high and the empty ones too low, so the real gap may be much wider than r²SCAN's, as it was by 1.5 to 2 eV in our tests of three dioxides.", "With spin–orbit coupling a gap in r²SCAN+U+rVV10 is usually too narrow, so it needn't be nearer the real one than the gap without.", "r²SCAN+U+rVV10 can choose the wrong magnetic order, or give one to a crystal that really has none.", "Where Cu is beyond divalent, the gap and the moments can be false: r²SCAN with a U gave both to LaCuO₃, whose films are paramagnetic metals (Wang et al., arXiv:2504.07369, 2025)."], "caution": "The crystal's structure or ground state is in some doubt; see the notes after the results.", "values": {"mean_charges_e": {"Tl": 0.92, "Cu": 1.46, "Np": 2.74, "F": -0.74}, "mean_basin_volumes_Å3": {"Tl": 34.0, "Cu": 8.8, "Np": 16.6, "F": 15.2}}, "structure": {"cell": {"a": 7.134, "c": 20.441}, "sites": [["Tl", "6c", 0, 0, 0.4123], ["Cu", "9d", 0.5, 0, 0.5], ["Np", "3a", 0, 0, 0], ["F", "18h", 0.1332, 0.8668, 0.1772], ["F", "18h", 0.147, 0.853, 0.9424]], "relaxed_in": "r²SCAN+U+rVV10 (U = 3 eV on Cu)", "starting_structure": "a calculated one from the Alexandria database"}, "ground_state": {"method": "r²SCAN+U+rVV10", "program": "our DFT code", "energy_above_hull_meV_per_atom": 84, "magnetic_order": "ferrimagnetic", "kind_of_order_is_decided_in_this_method": false}, "notes_on_the_results": {"notes": ["The basins leave out 2% of the cell, where the density is under 0.001 electrons per bohr³.", "The remaining notes are on the crystal's structure and ground state.", "The crystal's strongest bonds, judged by their lengths, formed layers before its relaxation, and now form a three-dimensional network.", "The magnetic order is undecided, since the lowest states are too close to rank with confidence.", "In its magnetic order, a distortion shifts atoms by up to 0.02 Å, which is averaged out in the structure that is given."]}, "run_times": {"this_property": ["Our DFT code, r²SCAN+U+rVV10 single point with Bader charges (18 atoms, 162 k-points, spin-polarised): 2.0 min on 16 vCPUs (Intel Xeon)."]}}